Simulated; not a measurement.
{"formula": "FeF2", "space_group": "Pbca", "property": "altermagnetism and spin splitting", "method": {"name": "r²SCAN+U (U = 2.5 eV on Fe)", "program": "dft", "known_error": "Its classing of a given order agreed with a second analysis for all 137 antiferromagnets in our tests, and r²SCAN overstated the largest splitting by 40% in the one metal that we set against photoemission (Yang et al., arXiv:2405.12575)."}, "notes": ["The remaining notes are on the crystal's structure and ground state.", "In our tests on five chlorides and bromides, the gap in r²SCAN with a U was up to 1.5 eV too narrow. We have tested no fluoride, whose gap may be several eV too narrow.", "r²SCAN+U can choose the wrong magnetic order, or give one to a crystal that really has none.", "With a U, an order of the d orbitals can distort a crystal far more than it really does."], "caution": "The crystal's structure or ground state is in some doubt; see the notes after the results.", "values": {"is_altermagnet": true, "largest_spin_moment_within_a_sphere_μB": 3.47, "wave_type": "d", "mean_splitting_in_the_top_1_eV_of_filled_states_eV": 0.005, "mean_splitting_in_the_bottom_1_eV_of_empty_states_eV": 0.008, "largest_splitting_in_those_filled_states_eV": 0.026, "is_clearly_below_other_sorts_of_order": true, "best_other_order_less_best_altermagnet_meV_per_magnetic_atom": 2.1}, "measured": ["Measured on FeF2 (rutile, P42/mnm): ordered moment 4.05 μB (powder, for Fe, neutron diffraction).", "Measured on FeF2 (rutile, P42/mnm): ordered moment 3.93 μB (single crystal, for Fe, high-energy nonresonant magnetic x-ray diffraction)."], "structure": {"cell": {"a": 5.074, "b": 5.201, "c": 5.132}, "sites": [["Fe", "4a", 0, 0, 0], ["F", "8c", 0.1676, 0.1555, 0.3479]], "relaxed_in": "r²SCAN+U (U = 2.5 eV on Fe)", "starting_structure": "a calculated one from the Alexandria database"}, "ground_state": {"method": "r²SCAN+U", "program": "dft", "energy_above_hull_meV_per_atom": 29, "magnetic_order": "antiferromagnetic"}, "notes_on_the_results": {"notes": ["In the calculated order, spins are opposed in all of the Fe–Fe pairs at 3.61 Å and in all at 3.63 Å. The real crystal's pattern can be another.", "It is an altermagnet, of d-wave type. No translation or inversion takes one spin's atoms to the other's, but a twofold screw rotation does. So the two spins' bands are split, with a sign that changes across two surfaces through Γ. Of the orders that were searched, the best that isn't an altermagnet lies 2.1 meV per Fe higher. That compares the best order of each sort on the structure and k-points of the search's rougher runs, and so leaves out what each gains by relaxing. The two oppose about the same shares of the near pairs of spins, so a list of orders by those shares may show them as one. An order that alternates from cell to cell is no altermagnet. For each of the 7 distinct ways to double the cell, the one that is most like this order was also run, with no atom moved from this order's own relaxed structure. The lowest of those, which alternates across the (001) planes, lies 2.1 meV per Fe higher. The energy that is given for the best other order counts the lowest of the doubled cells too.", "The splittings leave out spin–orbit coupling, and are between each band and the same band of the other spin at its k-point. A mean splitting is over a mesh of 1,009 k-points that is skewed to keep off the planes where symmetry allows no splitting. The largest splitting found in the top 1 eV of the filled states is 0.026 eV, between −0.07 and −0.05 eV from the valence top, at a point near k = (0.22, 0, 0.32). Bands are paired in order of energy, which understates a splitting where they cross. Here k is in the reciprocal axes of the conventional cell.", "Its class and wave type belong to the distorted crystal, and can be others in space group Pa-3, with which the relaxation began.", "The remaining notes are on the crystal's structure and ground state.", "The crystal's relaxation began in space group Pa-3 with 12 atoms in the primitive cell, and didn't keep that symmetry.", "The crystal lies 29 meV per atom above another structure of this formula, a measured one (COD 9007536) in space group P4_2/mnm."]}, "run_times": {"this_property": ["r²SCAN+U single point with band energies (12 atoms, 250 k-points, bands at 504 k-points, spin-polarised): 55 s on 16 vCPUs (Intel Xeon).", "r²SCAN+U single point, 4 runs (spin-polarised): from 32 s (12 atoms, 128 k-points) to 2.1 min (24 atoms, 64 k-points) on 4 vCPUs (Intel Xeon), summing to 6.5 min.", "r²SCAN+U single point, 4 runs (24 atoms, spin-polarised): from 27 s to 49 s (both of those: 64 k-points) on 16 vCPUs (Intel Xeon), summing to 2.5 min.", "Together these used 81 vCPU-minutes."]}}